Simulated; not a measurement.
{"formula": "Li2Pt3S4", "space_group": "P2_1/c", "property": "orbital make-up of the electronic states", "method": {"name": "r²SCAN, with Löwdin's projections of the states", "program": "our DFT code", "known_error": "In our tests on 61 crystals, our DFT code and VASP agreed within 0.05 eV on a centre and 1 point on a share nine times in ten, but another choice of orbitals often changes a share by 10 to 60% of itself, and typically moves a centre by 0.1 eV, or by 0.3 for an early metal's d and 0.7 for a metal's p."}, "notes": ["Our DFT code projects the states on free atoms' orbitals, made orthogonal by Löwdin's method, and our own script averages over energy, so counts and shares are approximate.", "A shell's centre is the mean energy of the middle 80% of its filled states, over all its element's atoms, and its marks are the means around their 10% and 90% points. Its count includes its share of the bonds, so a formally empty shell has one too.", "Energies are from the valence-band top, and states are counted down to −12 eV, or −17 for S 3p. A shell may have gaps between its marks, so its centre is a mean and needn't be a level. Weight in a distant band can pull a mark far out, and the centre too.", "The shares of the highest filled and the lowest empty state are means over any states that are degenerate with them. Those within 0.3 eV can differ, since a flatter band nearby can outweigh that state.", "The rest of the states lies in shells that aren't named, such as most elements' outer s, or in no orbital, as between the atoms. Most metals' empty p shells aren't projected on, so their neighbours' counts and shares take in part of that weight.", "These states are calculated without spin–orbit coupling, which would split Pt 5d.", "The remaining notes are on the crystal's structure and ground state.", "The gap in r²SCAN is typically 20 to 30% too narrow, by our tests.", "With spin–orbit coupling a gap in r²SCAN is usually too narrow, so it needn't be nearer the real one than the gap without."], "values": {"filled_shells": {"Pt 5d": {"electrons_per_atom": 8.7, "centre_eV": -2.58, "lower_mark_eV": -5.5, "upper_mark_eV": -0.8}, "S 3p": {"electrons_per_atom": 4.6, "centre_eV": -3.65, "lower_mark_eV": -6.3, "upper_mark_eV": -0.6}}, "shares_within_0.3_eV_of_the_valence_band_top_percent": {"S 3p": 49, "Pt 5d": 46, "the rest": 5}, "shares_within_0.3_eV_of_the_conduction_band_bottom_percent": {"Pt 5d": 41, "S 3p": 26, "the rest": 33}, "shares_of_the_highest_filled_state_percent": {"S 3p": 51, "Pt 5d": 46, "the rest": 3}, "shares_of_the_lowest_empty_state_percent": {"Pt 5d": 43, "S 3p": 21, "the rest": 36}}, "structure": {"cell": {"a": 4.984, "b": 10.145, "c": 6.175, "beta": 110.09}, "sites": [["Li", "4e", 0.3615, 0.1954, -0.0041], ["Pt", "2a", 0, 0, 0], ["Pt", "4e", 0.2774, 0.6293, 0.0348], ["S", "4e", 0.0495, 0.6909, 0.298], ["S", "4e", 0.4618, 0.5502, 0.7597]], "relaxed_in": "r²SCAN", "starting_structure": "a calculated one from the Open Quantum Materials Database"}, "ground_state": {"method": "r²SCAN", "program": "our DFT code", "energy_above_hull_meV_per_atom": 39, "magnetic_order": "none"}, "run_times": {"this_property": ["Our DFT code, r²SCAN single point with density of states (18 atoms, 90 k-points, 720-point k-mesh for the density of states): 57 s on 16 vCPUs (Intel Xeon)."]}}